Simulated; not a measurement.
{"formula": "Tl3Ca2CeSe6", "space_group": "C2/m", "property": "Bader charges", "method": {"name": "r²SCAN+rVV10, with Bader's analysis of the density", "program": "our DFT code", "known_error": "In our tests on over 100 crystals, our DFT code's and VASP's mean charges of an element differed by 0.01 e in the median, and by about 0.3 e at most, in perchlorates, where our DFT code's match a calculation with all the electrons."}, "notes": ["A Bader charge is not an oxidation state: in a salt it's usually smaller, and in an alloy it also counts how the atoms share the space.", "Our own script averages the atoms' charges, and gives any maximum of the density on a bond between two like atoms of a non-metal or metalloid to those atoms.", "Electrons between the atoms, as in an electride, count as an atom's unless the density has a maximum there.", "The values leave out spin–orbit coupling.", "The remaining notes are on the crystal's structure and ground state.", "r²SCAN leaves the 4f electron of trivalent Ce at the Fermi level, which can make an insulator a metal. A partly filled 4f shell has several states in r²SCAN, and a calculation can end in one that is up to 0.1 eV per atom above the lowest."], "values": {"mean_charges_e": {"Tl": 0.59, "Ca": 1.49, "Ce": 1.82, "Se": -1.09}, "mean_basin_volumes_Å3": {"Tl": 29.1, "Ca": 14.0, "Ce": 19.6, "Se": 34.6}}, "structure": {"cell": {"a": 7.327, "b": 12.692, "c": 7.76, "beta": 108.38}, "sites": [["Tl", "2a", 0, 0, 0], ["Tl", "4g", 0, 0.3303, 0], ["Ca", "4h", 0, 0.1656, 0.5], ["Ce", "2d", 0, 0.5, 0.5], ["Se", "4i", 0.2519, 0, 0.7207], ["Se", "8j", 0.2333, 0.3386, 0.7158]], "relaxed_in": "r²SCAN+rVV10", "starting_structure": "a calculated one from the Alexandria database"}, "ground_state": {"method": "r²SCAN+rVV10", "program": "our DFT code", "energy_above_hull_meV_per_atom": 62, "magnetic_order": "none"}, "notes_on_the_results": {"notes": ["The remaining notes are on the crystal's structure and ground state.", "The ground state's Fermi level lies about 0.5 eV below a gap of about 0.3 eV, with 1 hole between them for every 12 atoms."]}, "run_times": {"this_property": ["Our DFT code, r²SCAN+rVV10 single point with Bader charges (12 atoms, 294 k-points): 60 s on 16 vCPUs (Intel Xeon)."]}}